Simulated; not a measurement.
{"formula": "TaMn5Al4", "space_group": "P4/mmm", "property": "altermagnetism and spin splitting", "method": {"name": "r²SCAN", "program": "dft", "known_error": "Its classing of a given order agreed with a second analysis for all 137 antiferromagnets in our tests, so it is as sure as the calculated order and structure."}, "notes": ["These values belong to the calculated collinear order, which may well not be the real one, and another order would have others.", "The values leave out spin–orbit coupling.", "The remaining notes are on the crystal's structure and ground state.", "r²SCAN can give a metal moments that are too large, or that the real one lacks, and can choose the wrong order.", "r²SCAN's large moments on Mn made several metals' volumes over 5% too large in our tests."], "caution": "The crystal's structure or ground state is in some doubt; see the notes after the results.", "structure": {"cell": {"a": 2.788, "c": 18.601}, "sites": [["Ta", "1a", 0, 0, 0], ["Mn", "1d", 0.5, 0.5, 0.5], ["Mn", "2h", 0.5, 0.5, 0.1106], ["Mn", "2h", 0.5, 0.5, 0.3079], ["Al", "2g", 0, 0, 0.2124], ["Al", "2g", 0, 0, 0.4038]], "relaxed_in": "r²SCAN", "starting_structure": "a calculated one from the Alexandria database"}, "values": {"is_altermagnet": false, "largest_spin_moment_within_a_sphere_μB": 3.48}, "ground_state": {"method": "r²SCAN", "program": "dft", "energy_above_hull_meV_per_atom": 44, "magnetic_order": "antiferromagnetic"}, "notes_on_the_results": {"notes": ["In the calculated order, spins are parallel out to 2.79 Å, and opposed in all of the Mn1–Mn3 pairs at 3.57 Å and in all of the Mn2–Mn3 pairs at 3.67 Å. An element's sites are numbered as they come in the structure. The real crystal's pattern can be another.", "It isn't an altermagnet, since a translation takes one spin's atoms to the other's, which makes the two spins' bands the same at every k-point. None of the orders that were searched is one.", "The remaining notes are on the crystal's structure and ground state.", "The crystal's relaxation moved far from the starting structure."]}}